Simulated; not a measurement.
{"film": "amorphous In–Ga–Zn oxide (In:Ga:Zn = 2:1:2)", "defect": "one H in an oxygen vacancy", "method": "Plane-wave PAW DFT in VASP 6.6.1, with the potentials In_d, Ga_d_GW, Zn, O and H, at 450 eV, in a periodic amorphous cell of about 72 metal atoms, made self-consistent at the one k-point (¼, ¼, ¼). Each run begins with a rough one in PBEsol, which in a charged cell gives a BRMIX warning, as it starts from neutral atoms. Every run is a single point at a structure that r²SCAN relaxed in our DFT code, in a cell that a learned potential had quenched. A defect's structure is a minimum from a search about one site. It needn't be the lowest there, nor its charge the stable one. The cell has one defect for about 100 O, and a uniform background cancels any charge. Its O are matched to the perfect film's by the least movement, which also names any vacant site, and a distance from the defect is from the nearest of that site and its H. r²SCAN and LAK are meta-GGAs, and HSE06 is a screened hybrid. A quadrupole coupling, as NMR sees it, is C_Q = eQV_zz/h, where V_zz is the largest principal value in size of the electric field gradient at the nucleus, with the atoms at rest and no spin. η is that tensor's asymmetry, from 0 to 1, and near 1 the sign of C_Q means little. Q is 2.85783 for ²H, −25.58 for ¹⁷O, 772 for ¹¹⁵In, 107 for ⁷¹Ga and 122 for ⁶⁷Zn, in mb (Pyykkö, Mol. Phys. 116, 1328, 2018), the last good to 8%. The cores are frozen, so their polarisation is left out. The atoms described are any H, any hydroxyl's O, the nearest metal to any H on metal and, where electrons are trapped, the nearby metal or pair of metals whose spheres gain most s electrons in r²SCAN. Beside an H, those must also match the metals that hold the electrons in our DFT code. If that leaves no O or no metal, the most changed one is added, which is that within 4 Å whose 1s level the defect moves most, up or down. In, Ga and Zn count as bonded to O within 2.65, 2.35 and 2.5 Å, and to H within 2.45, 2.2 and 2.25, and H to O within 1.3.", "film's_making": "The film is modelled by 7 cubic, periodic and stoichiometric cells of 161 atoms, with no surface and no hydrogen of their own. A learned potential cooled each from a melt, at 10 K/ps from 1,900 to 700 K, at no pressure. 1 more of this film's cells was dropped for beginning to crystallise. r²SCAN relaxed the cells to zero pressure, though a cube keeps a shear stress of about 1 GPa, and aged them: it put a vacancy (neutral, and +2) or a proton at each O, or a hydride beside each metal atom, relaxed, undid that and relaxed again, and kept any form that was over 0.04 eV lower with no O–O or metal–metal bond. A wider search can still find lower ones. A sputtered or ALD film isn't made so, and its structure may differ.", "known_errors": "Against PySCF's r²SCAN with all electrons in 11 small molecules, the gradients at In, Ga and Zn were on average 10 to 12% too small with the usual potentials, and 2 to 4% with semicore ones, which free the next s and p shells. With either they were about 4% too small at O, and 3% too large at H. In four cells of amorphous InGaZnO₄, semicore potentials raised In's by 10%, Ga's by 9% and Zn's by 4%. No value here is corrected for that. In five defects' cells with the usual potentials, a cutoff of 600 eV or four k-points moved an element's in r²SCAN by under 1% on average. No larger cell was tried, and no second code has repeated a film.", "lab_check": "Against seven measured couplings of Zn, Ga and O in crystalline oxides and hydroxides, r²SCAN's median miss was 20%, which misses our bar of 15%, LAK's 20% and HSE06's 18%. r²SCAN's were 20 to 26% too small at three Ga, 43% at the one Zn, and up to 17% too large at three O. With semicore potentials, which we tried afterwards, its median miss was 18%. We found none at In or H, or in a film.", "series": "Quadrupole couplings: single H atoms in oxygen vacancies in amorphous In–Ga–Zn oxide (In:Ga:Zn = 2:1:2)", "cell": {"name": "cell 7, site 71", "atoms_with_no_defect": "In28 Ga14 Zn28 O91", "side_Å": 12.69, "film's_density_g/cm³": 6.03}, "charge": "+1", "hydrogen_is": "H on metal", "metals_about_the_vacant_site_in_the_perfect_film": "In2Ga", "atoms_within_4_Å_of_the_defect_or_described_below,_by_their_numbers_in_this_cell,_xyz_in_Å": "the vacant site: -0.62 -0.35 -0.38; H 160: 0.00 0.00 0.00; In 6: 0.67 -1.36 0.99; In 26: -0.97 1.60 -0.51; O 86: -2.27 0.13 -1.33; Ga 37: -2.43 -1.29 -0.19; O 96: -1.23 -2.43 0.76; O 103: 0.16 2.43 1.13; O 132: 0.73 2.22 -1.62; O 76: 2.71 -0.95 0.86; O 87: -3.08 -0.45 1.40; O 149: -0.10 -0.76 2.99; O 152: 1.24 -2.80 -0.75; O 134: -1.11 -2.68 -2.50; Ga 38: 0.68 -2.40 -2.47; O 80: 1.92 -0.89 -2.41; Zn 49: 1.78 0.98 -2.72; O 143: -0.64 -0.07 -3.80; Ga 35: 1.47 3.25 -0.16; O 109: -2.82 2.53 -0.03; In 16: -0.05 1.47 3.37; O 148: 3.01 2.15 0.06; O 110: -3.52 -2.57 -0.94; In 25: -2.06 -1.74 2.79; In 27: 3.18 -1.97 -0.93; In 24: 3.39 0.86 1.62; In 19: -3.83 1.58 -1.66; Zn 67: -3.21 1.77 1.76; O 150: 1.25 -3.21 2.00", "about_this_form": ["The film doesn't go back once this defect is undone, so its changes include a lasting rearrangement."], "nuclei": [{"nucleus": "²H of atom 160", "is": "an H on metal", "neighbours_(and_how_many_O_each_metal_has)": "In at 1.81 Å (5 O), In at 1.94 Å (4 O); nearest O at 2.63 and 2.68 Å", "C_Q_MHz": {"r²SCAN": 0.079, "LAK": 0.082, "HSE06": 0.081}, "η": {"r²SCAN": 0.01, "LAK": 0.02, "HSE06": 0.02}}, {"nucleus": "¹⁷O of atom 96", "is": "the most changed O within 4 Å", "neighbours_(and_how_many_O_each_metal_has)": "Ga at 1.91 Å (4 O), In at 2.20 Å (5 O), In at 2.30 Å (6 O), In at 2.50 Å (6 O)", "from_the_defect_Å": 2.46, "in_the_perfect_film": "Ga at 2.04 Å (5 O), In at 2.21 Å (6 O), In at 2.27 Å (6 O), In at 2.29 Å (6 O)", "moved_from_there_Å": 0.24, "in_the_perfect_film_in_r²SCAN": {"C_Q_MHz": -2.86, "η": 0.27}, "C_Q_MHz": {"r²SCAN": -2.41, "LAK": -2.36, "HSE06": -2.46}, "η": {"r²SCAN": 0.34, "LAK": 0.36, "HSE06": 0.35}}, {"nucleus": "¹¹⁵In of atom 6", "is": "the nearest metal to an H on metal", "neighbours": "O at 2.09, 2.18, 2.20, 2.22 and 2.33 Å; H at 1.81 Å; nearest metal Zn at 2.89 Å", "from_the_defect_Å": 1.81, "in_the_perfect_film": "O at 2.06, 2.11, 2.19, 2.19, 2.21 and 2.44 Å; nearest metal Zn at 3.01 Å", "moved_from_there_Å": 0.11, "in_the_perfect_film_in_r²SCAN": {"C_Q_MHz": 237, "η": 0.55}, "C_Q_MHz": {"r²SCAN": 243, "LAK": 241, "HSE06": 251}, "η": {"r²SCAN": 0.34, "LAK": 0.35, "HSE06": 0.32}}], "other_atoms_within_4_Å": {"columns": "the atom (and its neighbours), its distance from the defect in Å, C_Q in MHz in the perfect film in r²SCAN, the same here in r²SCAN, LAK and HSE06, and η here in r²SCAN", "rows": ["In 26 (4 O and 1 H, was 4 O) 1.94 260 273 268 288 0.72", "O 86 (In2Ga, was InGaZn) 1.96 3.11 4.79 4.53 4.96 0.65", "Ga 37 (4 O, was 5 O) 2.05 16.7 21.5 21.6 22.2 0.61", "O 103 (In3Ga) 2.68 2.19 2.44 2.29 2.57 0.30", "O 132 (InGaZn2) 2.85 2.38 2.43 2.30 2.55 0.48", "O 76 (In3) 3.00 4.73 3.95 3.57 4.22 0.27", "O 87 (InGaZn2) 3.04 3.25 2.21 2.07 2.37 0.91", "O 149 (In3Zn) 3.08 -1.87 -1.34 -1.23 -1.42 0.48", "O 152 (In3Ga) 3.10 3.76 2.81 2.60 2.95 0.48", "O 134 (InGaZn) 3.19 4.18 4.56 4.18 4.78 0.91", "Ga 38 (4 O) 3.20 33.0 31.0 31.0 32.0 0.41", "O 80 (InGaZn2) 3.21 2.22 2.43 2.30 2.52 0.65", "Zn 49 (4 O) 3.40 -20.5 -20.3 -20.6 -21.0 0.65", "O 143 (InZn2) 3.43 -2.95 -1.49 -1.37 -1.64 0.76", "Ga 35 (5 O) 3.57 17.0 -16.7 -16.8 -17.2 0.95", "O 109 (In2Zn) 3.64 3.44 2.31 2.20 2.42 0.17", "In 16 (6 O) 3.68 305 -298 -296 -317 0.57", "O 148 (In2Ga2) 3.70 3.19 3.79 3.53 3.92 0.27", "O 110 (In3Ga) 3.70 1.03 1.97 1.87 2.02 0.55", "In 25 (6 O) 3.76 147 108 105 113 0.68", "In 27 (5 O) 3.85 -304 -303 -300 -322 0.43", "In 24 (5 O) 3.85 -196 -148 -147 -157 0.29", "In 19 (5 O) 3.96 160 -150 -148 -158 0.90", "Zn 67 (4 O) 3.98 19.4 28.0 28.8 28.7 0.49", "O 150 (In2Zn2) 3.98 2.17 2.97 2.80 3.05 0.45"]}, "run_times": ["r²SCAN ground state, with core levels and field gradients, in VASP, 2 runs (161 atoms): 643 to 686 s each on 16 vCPUs (AMD EPYC).", "LAK ground state, with core levels and field gradients, in VASP (161 atoms): 569 s on 16 vCPUs (Intel Xeon).", "HSE06 ground state, with core levels and field gradients, in VASP (161 atoms): 3,521 s on 16 vCPUs (AMD EPYC)."]}